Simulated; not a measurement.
{"formula": "GdCo3B2", "space_group": "P6/mmm", "property": "magnetic moments under pressure", "method": {"name": "r²SCAN, from cells of slightly less and more volume with the shape and atoms relaxed, at 0 K", "program": "dft", "known_error": "In our tests of r²SCAN on three strongly magnetic metals, the net moment's fall with pressure was within 12% of the measured one in two of them, but three times too small in YFe₂, and in 29 crystals whose d ln m/d ln V was 1 or more, another meta-GGA found no magnetic order in half, and typically differed by a factor of two in the rest."}, "notes": ["The remaining notes are on the crystal's structure and ground state.", "r²SCAN puts the magnetic metals Cr, Fe and Co too low in energy beside many of their compounds, so one that has been made can seem unstable, most of all where that element is among its competing phases.", "A non-collinear magnetic order, of which none was calculated, may be lower.", "r²SCAN can give a metal moments that are too large, or that the real one lacks, and can choose the wrong order."], "caution": "The crystal's structure or ground state is in some doubt; see the notes after the results.", "structure": {"cell": {"a": 5.062, "c": 2.936}, "sites": [["Gd", "1a", 0, 0, 0], ["Co", "3g", 0.5, 0, 0.5], ["B", "2c", "1/3", "2/3", 0]], "relaxed_in": "r²SCAN", "starting_structure": "a measured one from the Crystallography Open Database"}, "values": {"log_moment_slope_with_log_volume": 0.75, "hydrostatic_bulk_modulus_GPa": 202}, "ground_state": {"method": "r²SCAN", "program": "dft", "energy_above_hull_meV_per_atom": 36, "magnetic_order": "antiferromagnetic", "kind_of_order_is_decided_in_this_method": false}, "notes_on_the_results": {"notes": ["With 2% less and more volume (steps of 0.02 in ln V), and the shape and atoms relaxed, in the same magnetic order, the pressure changes by +4.23 and −3.86 GPa, which is a bulk modulus of 202 GPa. Each 1% of volume changes a by 0.32% and c by 0.37%.", "The integral of the spin density's size, which is 1.55 μB per atom, changes by −1.44% when squeezed and by +1.54% when stretched, so d ln m/d ln V is 0.75.", "The remaining notes are on the crystal's structure and ground state.", "The magnetic order is undecided, since the lowest states are too close to rank with confidence."]}, "run_times": {"this_property": ["r²SCAN relaxation in a fixed cell, 6 runs (12 atoms, 672 k-points, spin-polarised): from 30 s (2 steps) to 54 s (4 steps) on 16 vCPUs (AMD EPYC), summing to 4.0 min."]}}